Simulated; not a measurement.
{"formula": "Rb7H5S", "space_group": "Cmcm", "property": "effective masses", "method": {"name": "r²SCAN+rVV10 without spin–orbit coupling or phonons, as the bare bands' conductivity masses, averaged over each edge's carriers at 300 K", "program": "The DFT code and BoltzTraP2 26.3.1", "known_error": "We have no test on bands as narrow as its holes', whose masses depend strongly on the functional, and whose real carriers often hop as small polarons, while in our tests the electrons' masses of 12 semiconductors were 8% off HSE06's."}, "notes": ["A carrier's mass is the harmonic mean over directions.", "The distance to the next band is the least at one k-point, among the states within 0.1 eV of the edge.", "Spin–orbit coupling splits a degenerate valence top, and can make the holes' density-of-states mass lighter.", "Values are capped at 50 mₑ. A heavier mass is only rough, and the interpolation's noise can make it far too light.", "Coordinates of k are in the reciprocal axes of the conventional cell.", "The remaining notes are on the crystal's structure and ground state.", "The gap in r²SCAN+rVV10 is typically 20 to 30% too narrow, by our tests."], "values": {"electron_mass_mₑ": 1.8, "electron_masses_by_direction_mₑ": {"along a": 1.2, "along c": 2.2, "along b": 3.2}, "electron_density_of_states_mass_mₑ": 2.7, "effective_density_of_conduction_states_at_300_K_per_cm3": 1.1e+20, "conduction_bottom_at": "near k = (0, 0.17, 0)", "distance_to_the_next_conduction_band_eV": 0.0, "hole_mass_mₑ": 3.3, "hole_masses_by_direction_mₑ": {"along a": 1.1, "along b": "over 50", "along c": "over 50"}, "hole_density_of_states_mass_mₑ": 7.3, "effective_density_of_valence_states_at_300_K_per_cm3": 4.9e+20, "valence_top_at": "zone-boundary point k = (0, 1, 0)", "distance_to_the_next_valence_band_eV": 0.0}, "structure": {"cell": {"a": 4.396, "b": 13.752, "c": 24.654}, "sites": [["Rb", "4c", 0, 0.4644, 0.25], ["Rb", "8f", 0, 0.0956, 0.6126], ["Rb", "8f", 0, 0.1853, 0.1741], ["Rb", "8f", 0, 0.3662, 0.5344], ["H", "4a", 0, 0, 0], ["H", "8f", 0, 0.274, 0.0713], ["H", "8f", 0, 0.458, 0.642], ["S", "4c", 0, 0.7991, 0.25]], "relaxed_in": "r²SCAN+rVV10", "starting_structure": "a calculated one from the Alexandria database"}, "ground_state": {"method": "r²SCAN+rVV10", "program": "dft", "energy_above_hull_meV_per_atom": 22, "magnetic_order": "none"}, "notes_on_the_results": {"notes": ["The valence band comes within 0.02 eV of its top at a point near k = (0, 0.17, 0) too.", "Holes, whose edge lies at the zone-boundary point k = (0, 1, 0): 1.10 mₑ along a, 870 along b and 20000 along c, with a harmonic mean of 3.28. Their band comes within 0.02 eV of that edge at a point near k = (0, 0.17, 0), where the gap counts as direct. Their density-of-states mass, with all bands and valleys, is 7.26 mₑ. Two bands meet at the edge, to within 5 meV."]}, "run_times": {"this_property": ["r²SCAN+rVV10 single point with band energies, 7 runs (26 atoms, 20 k-points): from 10 s (bands at 2 k-points) to 60 s (bands at 139 k-points) on 16 vCPUs (Intel Xeon), summing to 4.6 min.", "BoltzTraP2, band interpolation and Boltzmann transport (26 atoms, 8 bands, 519 irreducible k-points): 12 s on 4 vCPUs (AMD EPYC).", "Together these used 74 vCPU-minutes."]}}